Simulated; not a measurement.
{"formula": "Mn6Ga2C", "space_group": "P4/mmm", "property": "surface energy and work function", "of": {"face": "(1 0 1)", "terminations": ["half a plane of Mn, with MnGa at 0.86 Å beneath it as cut", "half a plane of Mn, with MnGa at 0.86 Å beneath it as cut"]}, "method": {"name": "r²SCAN on a slab", "program": "dft", "known_error": "In our r²SCAN tests on four faces of Fe and Ni, work functions were 0.25 to 1.0 eV too low, and Fe's mean surface energy matched measurement; other magnets' are untested."}, "notes": ["The slab was started in the crystal's magnetic order, and no other was tried at the face.", "The surface stress is rough: in our test on one face of a metal, it went from 0.8 to 1.9 N/m with the mesh and the thickness.", "The moments are sizes, for each element's outermost atoms, however deep those lie. Each is within a sphere whose radius is about 0.4 of its atom's shortest bond, so a change in that bond at the face changes the value by that alone.", "The cut leaves half of one plane on each side, and a face that ends in a whole plane can have very different values.", "The cut breaks 29.4 Mn–Ga (2.73 to 2.81 Å), 29.4 Mn–Mn (2.70 to 2.80 Å) and 2.9 Mn–C (1.98 Å) bonds per nm², for the two new faces together.", "The slab's two sides end in the same planes, but their atoms may lie differently, so its energy and stress are their means, and any pair of numbers has one for each.", "The slab is bare and stoichiometric. A learned potential (PET-OMat) chose its cut and starting positions, from which r²SCAN relaxed it, with its middle held. A reconstruction may have been missed, and no other thickness was tried.", "The remaining notes are on the crystal's structure and ground state.", "r²SCAN can give a metal moments that are too large, or that the real one lacks, and can choose the wrong order.", "r²SCAN's large moments on Mn made several metals' volumes over 5% too large in our tests."], "structure": {"cell": {"a": 3.966, "c": 7.592}, "sites": [["Mn", "2e", 0, 0.5, 0.5], ["Mn", "2f", 0, 0.5, 0], ["Mn", "2g", 0, 0, 0.2581], ["Ga", "2h", 0.5, 0.5, 0.248], ["C", "1a", 0, 0, 0]], "relaxed_in": "r²SCAN", "starting_structure": "a calculated one, made by putting other elements into a structure from the Materials Project or the Crystallography Open Database and relaxing it with the learned potential PET-OMat", "slab": {"atoms": 27, "thickness_A": 10.5, "surface_cell": {"a": 3.97, "b": 8.57, "gamma": 90.0}}}, "values": {"mean_surface_energy_J_per_m2": 1.77, "work_function_eV": [3.88, 4.09], "mean_tensile_surface_stress_averaged_over_directions_N_per_m": 1.2, "outer_atoms_move_out_from_slab_middle_A": [{"Mn": -0.09}, {"Mn": -0.07}], "moment_within_spheres_of_topmost_atoms_μB": [{"Mn": 3.46}, {"Mn": 4.18}], "their_moment_within_spheres_in_the_crystal_μB": [{"Mn": 2.87}, {"Mn": 3.84}]}, "ground_state": {"method": "r²SCAN", "program": "dft", "energy_above_hull_meV_per_atom": 1, "magnetic_order": "ferrimagnetic"}, "notes_on_the_results": {"notes": ["Another cut of this face gives 1.89 J/m², as the mean of its two sides.", "Another cut of this face gives 1.78 J/m²."]}, "run_times": {"this_property": ["The learned potential PET-OMat, first guess at the structure, which DFT may not use (9 atoms): 7 s on 4 vCPUs (Intel Xeon).", "The learned potential PET-OMat, screening and relaxations of candidate slabs, 3 runs (at most 96 atoms): from 27 s (1 face) to 2.9 min (12 faces) on 16 vCPUs, summing to 4.5 min.", "r²SCAN relaxation in a fixed cell, 5 runs (spin-polarised, cell with vacuum): from 62 s (18 atoms, 100 k-points, 6 steps) to 8.0 min (54 atoms, 25 k-points, 7 steps) on 16 vCPUs (Intel Xeon), summing to 17 min.", "r²SCAN single point, 8 runs (spin-polarised): from 35 s (9 atoms, 1,904 k-points) to 5.7 min (54 atoms, 49 k-points, cell with vacuum) on 16 vCPUs (Intel Xeon), summing to 19 min.", "r²SCAN single point (9 atoms, 1,764 k-points, spin-polarised): 30 s on 4 vCPUs (AMD EPYC 9R45).", "Together these used 11 vCPU-hours.", "These runs were for 5 cuts of its faces together."]}}